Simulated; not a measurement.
{"formula": "Fe5NiRh6", "space_group": "Cmmm", "property": "orbital make-up of the electronic states", "method": {"name": "r²SCAN, with Löwdin's projections of the states", "program": "our DFT code", "known_error": "In our tests on 61 crystals, our DFT code and VASP agreed within 0.05 eV on a centre and 1 point on a share nine times in ten, but another choice of orbitals often changes a share by 10 to 60% of itself, and typically moves a centre by 0.1 eV, or by 0.3 for an early metal's d and 0.7 for a metal's p."}, "notes": ["Our DFT code projects the states on free atoms' orbitals, made orthogonal by Löwdin's method, and our own script averages over energy, so counts and shares are approximate.", "A shell's centre is the mean energy of the middle 80% of its filled states, over all its element's atoms, and its marks are the means around their 10% and 90% points. Its count includes its share of the bonds, so a formally empty shell has one too.", "Energies are from the Fermi level, and states are counted down to −12 eV. A shell may have gaps between its marks, so its centre is a mean and needn't be a level. Weight in a distant band can pull a mark far out, and the centre too.", "Densities of states are of both spins, and are converged to about 5%, except beside narrow peaks and in dips. Those at the Fermi level are averaged over about 0.1 eV, so beside a steep edge they take in its tail.", "The rest of the states lies in shells that aren't named, such as most elements' outer s, or in no orbital, as between the atoms. Most metals' empty p shells aren't projected on, so their neighbours' counts and shares take in part of that weight.", "The remaining notes are on the crystal's structure and ground state.", "r²SCAN can give a metal moments that are too large, or that the real one lacks, and can choose the wrong order."], "caution": "The crystal's structure or ground state is in some doubt; see the notes after the results.", "values": {"filled_shells": {"Fe 3d": {"electrons_per_atom": 6.4, "centre_eV": -3.98, "lower_mark_eV": -5.8, "upper_mark_eV": -1.6}, "Ni 3d": {"electrons_per_atom": 8.7, "centre_eV": -2.09, "lower_mark_eV": -4.1, "upper_mark_eV": -0.5}, "Rh 4d": {"electrons_per_atom": 8.4, "centre_eV": -3.14, "lower_mark_eV": -5.5, "upper_mark_eV": -1.3}}, "states_at_the_fermi_level_per_eV_per_atom": 0.54, "mean_states_per_eV_per_atom_in_ranges_from_the_fermi_level": {"−1.5 to 0 eV": 0.82, "−0.3 to 0 eV": 0.4, "0 to 0.3 eV": 0.71, "0 to 1.5 eV": 1.11}, "shares_at_the_fermi_level_percent": {"Fe 3d": 41, "Ni 3d": 27, "Rh 4d": 21, "the rest": 11}, "states_at_the_fermi_level_per_eV_per_atom_of_its_element": {"Fe 3d": 0.53, "Ni 3d": 1.74, "Rh 4d": 0.22}}, "structure": {"cell": {"a": 4.21, "b": 12.651, "c": 5.984}, "sites": [["Fe", "2a", 0, 0, 0], ["Fe", "4i", 0, 0.3333, 0], ["Fe", "4j", 0, 0.3379, 0.5], ["Ni", "2d", 0, 0, 0.5], ["Rh", "4l", 0, 0.5, 0.2436], ["Rh", "8n", 0, 0.1688, 0.2498]], "relaxed_in": "r²SCAN", "starting_structure": "a calculated one from the Alexandria database"}, "ground_state": {"method": "r²SCAN", "program": "our DFT code", "energy_above_hull_meV_per_atom": 0, "magnetic_order": "ferromagnetic"}, "notes_on_the_results": {"notes": ["Within 1.5 eV of the Fermi level the density of states, per eV and atom and averaged over about 0.1 eV, is highest (1.38) at −1.30 eV. Within 1.5 eV of the Fermi level it is lowest (0.31) at −0.25 eV.", "The remaining notes are on the crystal's structure and ground state.", "The crystal's relaxation moved far from the starting structure.", "The ground state leaves out spin–orbit coupling, which is strong on Rh, and can change or remove the moments, and with them the order and any gap."]}, "run_times": {"this_property": ["Our DFT code, r²SCAN single point with density of states (12 atoms, 486 k-points, 3,179-point k-mesh for the density of states, spin-polarised): 4.6 min on 16 vCPUs (Intel Xeon)."]}}